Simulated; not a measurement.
{"formula": "Fe4O5", "space_group": "Cmc2_1", "property": "relaxed structure and ground state", "method": {"name": "BEEF-vdW", "program": "VASP 6.6.1", "in_general": "The crystal is relaxed with density functional theory in VASP, a plane-wave PAW code, using BEEF-vdW, a nonlocal van der Waals functional that was trained on molecules, solids and surfaces, with spin. DFT starts from a learned potential's guess (PET-MAD or PET-OMat) where that lies near the starting structure, and from the starting structure too where the guess goes far. A few collinear magnetic orders are tried wherever a moment survives, and the relaxation keeps the starting symmetry unless such an order lowers it. All this is at 0 K, for perfectly ordered crystals, without zero-point energy, spin–orbit coupling or a Hubbard U. VASP gives the energies, forces and stresses, and our own optimiser moves the atoms and the cell, with the stress corrected for the finite cutoff.", "caveats": ["The ground state's runs didn't search the filling of the open d or f shell, so a state of lower energy, perhaps with a gap, may have been missed."]}, "structure": {"cell": {"a": 2.854, "b": 10.003, "c": 12.777}, "sites": [["Fe", "4a", 0, 0.0052, 0], ["Fe", "4a", 0, 0.2371, 0.1281], ["Fe", "4a", 0, 0.2518, 0.8698], ["Fe", "4a", 0, 0.4911, 0.2512], ["O", "4a", 0, 0.1261, 0.3015], ["O", "4a", 0, 0.1532, 0.7128], ["O", "4a", 0, 0.3464, 0.0015], ["O", "4a", 0, 0.3983, 0.3993], ["O", "4a", 0, 0.4169, 0.613]], "relaxed_in": "BEEF-vdW", "starting_structure": "a measured one from the Crystallography Open Database", "before_relaxation": {"space_group": "Cmcm", "cell": {"a": 2.896, "b": 9.822, "c": 12.581}, "sites": [["Fe", "4a", 0, 0, 0], ["Fe", "4c", 0, 0.4925, 0.25], ["Fe", "8f", 0, 0.2657, 0.616], ["O", "4c", 0, 0.8236, 0.25], ["O", "8f", 0, 0.0894, 0.1423], ["O", "8f", 0, 0.354, 0.0374]]}}, "values": {"volume_Å3_per_atom": 10.13, "density_g_per_cm3": 5.52, "formation_energy_eV_per_atom": -1.162, "band_gap_eV": 0.0, "magnetic_order": "antiferromagnetic", "net_spin_moment_μB_per_formula_unit": 0.0, "largest_atomic_spin_moment_μB": 3.5}, "measured": ["Measured at an unlisted temperature, in space group Cmcm: a = 2.896 Å, b = 9.822 Å and c = 12.581 Å (Guignard and Crichton, Mineralogical Magazine 78, 361, 2014; COD 9017651). The relaxed volume is 1.9% larger. The relaxed crystal is less symmetric than the measured one: its cell's shape differs by strains of up to 2.1%, and its atoms are displaced by up to 0.24 Å."], "notes_on_the_results": {"notes": ["Relaxed Fe₄O₅: space group Cmc2_1, 18 atoms in the primitive cell, 10.13 Å³ per atom, 5.52 g/cm³", "The crystal began in space group Cmcm with 18 atoms in the primitive cell, and lost some of that symmetry.", "Neighbours: Fe1 has 7 O (6 at 2.14 to 2.17 and 1 at 2.86 Å) and 3 Fe (1 at 2.84 and 2 at 2.85 Å) [1 more O at 3.15 Å]. Fe2 has 6 O (5 at 1.95 to 2.11 and 1 at 2.48 Å) and 3 Fe (1 at 2.84 and 2 at 2.85 Å) [FeO₆ octahedron, uneven bonds, angles 76 to 109°]. Fe3 and Fe4 have 6 O at 1.93 to 2.24 Å [FeO₆ octahedron, uneven bonds, angles 81 to 101°]. O1 has 6 Fe (4 at 2.07, 1 at 2.48 and 1 at 2.86 Å). O2, O4 and O5 have 5 Fe at 1.99 to 2.24 Å. O3 has 4 Fe (1 at 1.93, 1 at 1.95 and 2 at 2.14 Å).", "Formation energy: −1.162 eV per atom, from ferromagnetic bcc Fe (space group Im-3m) and O₂ molecules.", "Magnetism: undecided, since the lowest states are too close to rank with confidence. One has a net moment of 4.2 μB per formula unit, and the results here are for another, which is antiferromagnetic, with no net moment. Spins are parallel out to 2.85 Å, and opposed in all of the Fe1–Fe3 pairs at 2.98 Å and in all of the Fe3–Fe4 pairs at 2.98 Å. The pairs that O bridges at over 140° are Fe–O–Fe at 4.03 Å (140°), all parallel; and Fe–O–Fe at 4.13 Å (151 to 173°), all opposed. The moments within atomic spheres, whose radii are about 0.4 of each atom's shortest bond and so grow with it, are Fe4 ±3.48, Fe1 ±3.50, Fe3 ±3.42, Fe2 ±3.39, O3 ±0.10, O4 ±0.04, O5 ±0.17, O2 ±0.03 μB.", "This is the lowest state found from 55 collinear starts. On the structure relaxed from parallel spins, rougher runs with fewer k-points give the states these energies in meV per Fe, by the share of Fe–Fe pairs that are opposed: none at 2.90 Å, all at 2.92 Å, none at 2.96 Å, half at 3.22 Å, all at 4.11 Å, all at 4.16 Å and 1/4 at 6.43 Å, −129; this order (half at 2.90 Å, none at 2.92 Å, all at 2.96 Å, all at 3.22 Å, half at 4.11 Å, all at 4.16 Å and half at 6.43 Å), −126; half at 2.90 Å, none at 2.92 Å, all at 2.96 Å, all at 3.22 Å, half at 4.11 Å, all at 4.16 Å and 1/4 at 6.43 Å, −125; half at 2.90 Å, none at 2.92 Å, all at 2.96 Å, none at 3.22 Å, half at 4.11 Å, all at 4.16 Å and half at 6.43 Å, −118; parallel, 0. With each relaxed and with the full k-points, this state lies 158 meV per Fe below parallel spins. The order that is lowest in the list ends 4.9 meV per Fe above this one. The list leaves out further states, from −114 up.", "Band gap (BEEF-vdW): none, so it is a metal. The density of states at the Fermi level, averaged over about 0.1 eV, is 0.33 per eV per atom."]}, "run_times": {"this_calculation": ["VASP, BEEF-vdW single point, 63 runs: from 2.1 min (18 atoms, 24 k-points, spin-polarised, light settings) to 1.8 h (36 atoms, 162 k-points, spin-polarised) on 32 vCPUs, summing to 8.4 h.", "The learned potential PET-OMat, finite-difference Hessian to precondition DFT's relaxation, 8 runs: from 12 s (18 atoms) to 19 s (36 atoms) on 4 vCPUs (AMD EPYC), summing to 2.1 min.", "VASP, BEEF-vdW relaxation, 8 runs (spin-polarised): from 31 min (18 atoms, 120 k-points, 6 steps) to 2.3 h (36 atoms, 60 k-points, 7 steps) on 32 vCPUs (AMD EPYC), summing to 9.7 h.", "VASP, BEEF-vdW single point with band energies (18 atoms, 324 k-points, bands at 177 k-points, spin-polarised): 39 min on 32 vCPUs (AMD EPYC).", "Together these used 601 vCPU-hours."]}}